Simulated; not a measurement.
{"property": "binding of a point defect to a dislocation", "host": "ZnTe", "host_structure": "zinc-blende", "dislocation": "30° Shockley partial", "burgers_vector": "1/6⟨112⟩, 2.50 Å long", "line": "⟨110⟩", "glide_plane": "{111}", "core": "Te core", "form": "a bonding that the learned potential proposed", "defect": "Te vacancy", "series": ["Substitutes for Te, and its vacancy, at the 30° Shockley partial (Te core) in ZnTe, by defect", "Te vacancy at the dislocations of ZnTe, by dislocation"], "definition": "The defect's energy in the perfect crystal less that at its best place found at the core, each over the same cell without it, so that a positive value means attraction. The defect is defined by the atoms added and removed, and may take any shape. The main value has the Fermi level at the middle of each method's own gap, and on each side the charge that HSE06 makes stable there, among those found. The cores' own bands keep their filling.", "cell": "A periodic cell of 576 atoms, 17.3 Å long along the line, has two straight dislocations of opposite sign, joined by a ribbon of intrinsic stacking fault. Each lies 21 Å from the nearest other, and the cell was strained to cancel its mean stress, except along the line. The two cores are chemically unlike, and can carry opposite charges, which shifts each one's electrostatic potential. One dislocation takes the defect.", "method": "Plane-wave PAW DFT in our DFT code, at 0 K, with no vibrations or spin–orbit coupling. Every run has a cutoff of 330 eV (the middle of its fade, and below the program's default for many elements), with our DFT code's larger frozen core for Te, and Gaussian smearing of 0.01 eV. r²SCAN relaxed the structures, at its own lattice. The values in HSE06 and a dielectric-dependent r²SCAN hybrid (12.7% exact exchange, which is 1/ε∞ in r²SCAN) are single points on those. Each supercell's energy follows our DFT code's search for lower electronic states, magnetic ones included. The reference is a perfect supercell of 576 atoms with the same length along the line. Forces are under 0.02 eV/Å, at the k-point (¼, ¼, ¼). Charged cells have Kumagai and Oba's correction, with r²SCAN's static permittivity (a mean of 10.5), and the two cells are aligned by the potential at the atoms farthest from the cores. A charge counts only where our own test finds its carriers bound to the defect, and not spread through the cell or along a core. A carrier that only a hybrid's own relaxation would trap is missed.", "search": "At the core the learned potential PET-MAD made 68 relaxations, from unlike sites and from random leaps. At each charge of the main search another learned potential relaxed 48 starts. In 120 more in all, a neighbour had filled the vacancy. DFT relaxed 35 structures: the lowest of those and some sites picked for their strain or bonding, and at other charges its own lowest and some with a bond opened, and some for their likeness to the crystal's best. The perfect crystal was searched likewise, with 23 in DFT.", "known_errors": "This kind of calculation missed its small check against measurements. In Si, r²SCAN binds neutral O 44% and neutral B 90% more strongly than measured, and neutral Au 53% more weakly, though measurements average over sites. A weaker check of sites, mostly against images of nitride alloys, passed with 9 of 10: in eight cases in GaN, AlN and diamond (four from one experiment) r²SCAN puts the solute on the observed side of the core, as its size alone would, and in GaN it picks the dislocation that gathers more Al, but not the one that gathers more Mg. Binding energies in other hosts, and the charge levels, are unchecked. In 15 repeats, a cell with 1.8 times the atoms changed r²SCAN's binding by 0.025 eV (3%) on average, and by up to 0.08 eV (20%) for a charged dopant in GaAs. In 5, a longer line changed it by 0.016 eV (1%) on average. In 29 random cases, two searches from different seeds, one twice as wide and neither with exchanges of atoms, gave main values within 0.05 eV in 25. For a vacancy and an interstitial in SiC they differed by 0.6 and 0.7 eV (19 and 66%). In 6 cases the energy at some charge differed by over 0.1 eV, so the other charges and the levels are less sure. On 67 bindings in 14 semiconductors, r²SCAN in VASP differed by 0.024 eV (2%) on average, and at most by 0.18 eV (43%), for Cu in InP. That leaves out five in which VASP ended in another spin state, and those in which it gave no value. In 58 tests of r²SCAN, PBEsol and RPBE on small cells, these settings gave forces within 0.5% of those at 600 eV with the default cores.", "doubts": ["A charged defect's binding here includes the electrostatic potential of a charged line, which depends on the distance to the other core, and in a real crystal on its screening."], "charge": {"at_the_core": 2, "in_the_perfect_crystal": 0}, "binding_energy_eV": {"r²SCAN": 1.7, "HSE06": 1.91, "dielectric-dependent r²SCAN hybrid": 1.85}, "by_charge": {"+3": {"r²SCAN at the core": "3 Zn + 2 Te at 3.09–3.59 Å from the defect's middle, 1.0 μB, but not stable while the clean core is neutral, so the core itself may hold these carriers", "r²SCAN in the perfect crystal": "not calculated"}, "+2": {"r²SCAN at the core": "3 Zn + 2 Te at 3.10–3.59 Å from the defect's middle, 0.0 μB", "r²SCAN in the perfect crystal": "4 Zn at 3.31 Å from the defect's middle, 0.0 μB", "binding_eV": {"r²SCAN": 1.95, "HSE06": 2.03}}, "+1": {"r²SCAN at the core": "2 Zn at 2.31–2.61 Å from the defect's middle, 1.0 μB", "r²SCAN in the perfect crystal": "1 Zn at 2.32 Å from the defect's middle, 1.0 μB", "binding_eV": {"r²SCAN": 1.47}}, "0": {"r²SCAN at the core": "2 Zn at 1.80–2.32 Å from the defect's middle, 0.0 μB", "r²SCAN in the perfect crystal": "2 Zn at 1.83–1.92 Å from the defect's middle, 0.0 μB", "binding_eV": {"r²SCAN": 1.27, "HSE06": 1.28}}, "−1": {"r²SCAN at the core": "changes the other dislocation's bonds, probably by passing carriers to it", "r²SCAN in the perfect crystal": "1 Zn + 3 Te at 1.96–2.46 Å from the defect's middle, 1.0 μB"}, "−2": {"r²SCAN at the core": "changes the other dislocation's bonds, probably by passing carriers to it", "r²SCAN in the perfect crystal": "4 Zn at 1.76–2.40 Å from the defect's middle, 0.0 μB"}}, "charge_levels": {"about": "Transitions between the charges that count, in eV above the perfect crystal's valence edge, so with no shallow, hydrogen-like ones. HSE06 has only the charges that r²SCAN makes stable, or nearly so, in or near its gap, at the core or in the crystal. The core's are given only within the window in which the clean core stays neutral, as judged by the clean array's bands and by opening or forming a bond to trap two carriers, with like trials of one. Here it's narrowed by a deeper trap, which separate runs found by relaxing a guest's charged form without the guest.", "r²SCAN": {"crystal's_gap": 1.8, "in_the_perfect_crystal": {"+2/0": 0.77, "0/−2": 1.33}, "window": [0.48, 1.64], "at_the_core": {"+2/0": 1.11}, "binding_eV_with_the_Fermi_level_at_the_window's_ends": [1.95, 0.66]}, "HSE06": {"crystal's_gap": 2.24, "in_the_perfect_crystal": {"+2/0": 1.06, "0/−2": 1.69}, "window": [0.8, 2.08], "at_the_core": {"+2/0": 1.44}, "binding_eV_with_the_Fermi_level_at_the_window's_ends": [2.03, 0.49]}}, "structures_in_r²SCAN": {"about": "Of the main states. Atoms are given in Å from the middle of the defect, with z along the line, and at the core y normal to {111}. The crystal's nearest neighbours are 2.65 Å apart.", "clean_core": {"period_ang": 8.65, "in_8.65_ang_of_line": {"rings_of_3_4_5_or_7_atoms": {"4": 1}, "atoms_without_their_four_usual_neighbours": {"Te bonded to 3 Zn": 2}}, "shortest_and_longest_bonds_ang": {"Zn–Te": [2.56, 2.75]}, "least_and_greatest_bond_angle_deg": [84, 134]}, "at_the_core": {"ang_from_the_core's_middle": 2.0, "side": "level with its middle", "clean_site's_Voronoi_volume_percent_over_the_crystal's": -0.2, "clean_site's_neighbours": {"Zn": 4}, "electron's_potential_energy_at_the_clean_site_over_the_far_atoms'_eV": 0.6, "nearest_atoms": "3 Zn + 2 Te at 3.10–3.59 Å from the defect's middle", "ang_off_its_site": 0.05, "host_atoms_that_moved_over_0.3_bonds": 2, "moment_added_to_the_cell_muB": 0.0, "charge_correction_eV": 0.27, "atoms": ["Zn -2.92 1.05 0.12", "Zn 2.73 0.96 -1.17", "Te -0.27 -0.14 3.11", "Zn -0.07 -3.33 -0.41", "Te 3.39 -0.03 1.16", "Zn 2.09 0.87 3.31", "Te -2.04 3.49 0.37", "Te 1.82 3.41 -1.50", "Te 0.02 -0.06 -4.18", "Te 1.17 -3.64 1.79", "Te -3.64 0.00 -2.16", "Zn 0.59 4.28 0.66", "Te -2.63 -3.55 -0.18", "Te -3.86 0.00 2.27", "Te 1.19 -3.61 -2.63", "Zn -0.17 -2.59 3.91", "Zn 3.61 -2.68 1.41"]}, "in_the_perfect_crystal": {"nearest_atoms": "2 Zn at 1.83–1.92 Å from the defect's middle", "ang_off_its_site": 0.04, "host_atoms_that_moved_over_0.3_bonds": 2, "moment_added_to_the_cell_muB": 0.0, "relaxation_volume_from_the_cell's_pressure_ang3": -14.3, "atoms": ["Zn -0.45 0.81 1.58", "Zn 1.72 0.81 0.33", "Zn 0.01 -3.21 -0.03", "Zn -1.50 1.05 -2.65", "Te -3.43 0.03 2.03", "Te 3.51 0.03 -1.97", "Te 0.02 0.00 4.20", "Te -1.20 3.44 2.10", "Te 2.46 3.45 -0.01", "Te 3.68 0.00 2.12", "Te 1.28 -3.56 2.17", "Te -1.24 3.57 -2.19", "Te -2.54 -3.56 -0.05", "Te -3.78 -0.04 -2.21", "Te 1.27 -3.56 -2.24", "Te 0.02 -0.04 -4.41"]}}, "run_times": ["r²SCAN relaxation of the host alone in the dipole's cell, with a search for lower electronic states, in our DFT code (576 atoms): 57 s on one H100.", "a search of a defect's sites and shapes, with the learned potential PET-MAD, 2 runs (576 atoms): 254 to 295 s each on 16 vCPUs (AMD EPYC).", "r²SCAN relaxation of the defect in the dipole's cell, with a search for lower electronic states, in our DFT code, 35 runs (575 atoms): 53 to 527 s each on one H100.", "relaxations with a learned potential, and not DFT, 18 runs (575 atoms): 3 to 12 s each on one shared H100.", "HSE06 single point of the defect in the dipole's cell, with a search for lower electronic states, in our DFT code, 4 runs (575 atoms): 123 to 148 s each on one H100.", "HSE06 single point of the host alone in the dipole's cell, with a search for lower electronic states, in our DFT code (576 atoms): 124 s on one H100.", "r²SCAN relaxation of carriers that the clean core traps, in the dipole's cell, with a search for lower electronic states, in our DFT code, 7 runs (576 atoms): 152 to 400 s each on one H100.", "HSE06 single point of carriers that the clean core traps, in the dipole's cell, with a search for lower electronic states, in our DFT code, 2 runs (576 atoms): 153 to 161 s each on one H100.", "dielectric-dependent r²SCAN hybrid single point of the defect in the dipole's cell, with a search for lower electronic states, in our DFT code (575 atoms): 177 s on one H100.", "dielectric-dependent r²SCAN hybrid single point of the host alone in the dipole's cell, with a search for lower electronic states, in our DFT code (576 atoms): 190 s on one H100.", "r²SCAN relaxation of the host alone in the perfect supercell, with a search for lower electronic states, in our DFT code (576 atoms): 49 s on one H100.", "r²SCAN relaxation of the defect in the perfect supercell, with a search for lower electronic states, in our DFT code, 23 runs (575 atoms): 55 to 225 s each on one H100.", "HSE06 single point of the defect in the perfect supercell, with a search for lower electronic states, in our DFT code, 3 runs (575 atoms): 134 to 135 s each on one H100.", "HSE06 single point of the host alone in the perfect supercell, with a search for lower electronic states, in our DFT code (576 atoms): 127 s on one H100.", "dielectric-dependent r²SCAN hybrid single point of the defect in the perfect supercell, with a search for lower electronic states, in our DFT code (575 atoms): 189 s on one H100.", "dielectric-dependent r²SCAN hybrid single point of the host alone in the perfect supercell, with a search for lower electronic states, in our DFT code (576 atoms): 191 s on one H100."]}